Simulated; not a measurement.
{"formula": "AgNiCl4", "space_group": "P2/m", "property": "magnetic ground state among collinear orders", "method": {"name": "r²SCAN+U+rVV10 (U = 2.4 eV on Ni)", "program": "dft", "known_error": "On oxides and halides with a U in our tests, it told rightly whether a magnet has a net moment or is an antiferromagnet in 158 of 184, missed measured ordered moments by 0.3 μB on average, and gave an order to 10 of 11 that really have none. Its competing phases and elements may have used any of our builds. Put on one zero, their energies agreed within 0.13 meV per atom in nine of ten, but about one magnetic run in fifty ended in another state."}, "notes": ["The moments are spins alone, and a site's is that within a sphere whose radius is about 0.4 of its atom's shortest bond.", "A label such as Cl1 counts that element's sites, in the structure's order."], "caution": "Some of these results are doubtful; see the notes after them.", "structure": {"cell": {"a": 6.173, "b": 3.506, "c": 6.565, "beta": 114.14}, "sites": [["Ag", "1a", 0, 0, 0], ["Ni", "1f", 0, 0.5, 0.5], ["Cl", "2m", 0.2494, 0, 0.7213], ["Cl", "2n", 0.2328, 0.5, 0.2697]], "relaxed_in": "r²SCAN+U+rVV10 (U = 2.4 eV on Ni)", "starting_structure": "a calculated one from the Alexandria database"}, "values": {"magnetic_order": "antiferromagnetic", "kind_of_order_is_decided_in_this_method": true, "net_moment_μB_per_formula_unit": 0.0, "site_moments_μB": {"Ag": [0.37, -0.37], "Ni": [1.68, -1.68], "Cl1": [0.1, -0.1], "Cl2": [0.27, -0.27]}, "list_of_orders": [{"order": "the ground state's order (spins opposed in none of the Ag–Ag pairs at 3.51 Å, none of the Ni–Ni pairs at 3.51 Å, none of the Ag–Ni pairs at 3.72 Å, all at 5.99 Å and all of the Ag–Ag pairs at 6.17 Å)", "energy_meV_per_magnetic_atom": -2.8}, {"order": "parallel spins", "energy_meV_per_magnetic_atom": 0}, {"order": "spins opposed in none of the Ag–Ag pairs at 3.51 Å, none of the Ni–Ni pairs at 3.51 Å, half of the Ag–Ni pairs at 3.72 Å, half at 5.99 Å and none of the Ag–Ag pairs at 6.17 Å", "energy_meV_per_magnetic_atom": 7.2}, {"order": "Ag opposed to Ni (spins opposed in none of the Ag–Ag pairs at 3.51 Å, none of the Ni–Ni pairs at 3.51 Å, all of the Ag–Ni pairs at 3.72 Å, all at 5.99 Å and none of the Ag–Ag pairs at 6.17 Å)", "energy_meV_per_magnetic_atom": 16.1}, {"order": "spins opposed in all of the Ag–Ag pairs at 3.51 Å, all of the Ni–Ni pairs at 3.51 Å, half of the Ag–Ni pairs at 3.72 Å, half at 5.99 Å and none of the Ag–Ag pairs at 6.17 Å", "energy_meV_per_magnetic_atom": 23}]}, "ground_state": {"method": "r²SCAN+U+rVV10", "program": "dft", "energy_above_hull_meV_per_atom": 33}, "notes_on_the_results": {"notes": ["By their coarse meshes of k-points, the list's energies can be several meV off.", "Spins are parallel out to 3.72 Å, and opposed in all of the Ag–Ni pairs at 5.95 Å and in all of the Ag–Ag pairs at 6.17 Å. The spins form alternating (100) layers, 5.6 Å apart.", "This is the lowest state found from 18 collinear starts. The list's distances and energies, per Ag or Ni atom, are from rougher runs with fewer k-points, on the structure relaxed from parallel spins. With the two compared states relaxed and with the full k-points, this state lies 3.5 meV per Ag or Ni atom below parallel spins. The list leaves out further states, from +11.3 up.", "The electrons with a U may settle in several states, and this is the lowest that a search found in this cell.", "The crystal has moments on Ag, which has no U, and in our tests on such compounds so narrow a gap in r²SCAN+U+rVV10 was typically a seventh of HSE06's."]}}